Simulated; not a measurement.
{"formula": "ScGeNbO6", "space_group": "P4_2nm", "property": "elastic stiffness", "method": {"name": "r²SCAN, from the stresses under strains of about 1% with the atoms relaxed, at 0 K", "program": "dft", "known_error": "In our tests of r²SCAN on semiconductors and insulators without moments, the bulk modulus was typically 6% from the measured one (167 crystals), and the shear modulus 4%, mostly too high (57)."}, "notes": ["The constants are the independent ones, in Voigt's notation, with x along a and y in the plane of a and b.", "The first three moduli are a polycrystal's, as Hill's means of Reuss's and Voigt's bounds, and they give the sound speeds and the Debye temperature. The hydrostatic bulk modulus is a single crystal's, in the limit of zero pressure. The minimum conductivity is Cahill's estimate of what vibrations alone would carry in the same solid fully disordered, at high temperature, and isn't the crystal's.", "An elastically stable crystal can still have unstable vibrations.", "The remaining notes are on the crystal's structure and ground state.", "The gap in r²SCAN is typically 20 to 30% too narrow, by our tests."], "values": {"bulk_modulus_GPa": 217, "shear_modulus_GPa": 109, "young_modulus_GPa": 280, "poisson_ratio": 0.29, "elastically_stable": true, "elastic_constants_GPa": {"C11": 283, "C12": 178, "C13": 146, "C33": 480, "C44": 98.0, "C66": 213}, "density_g_per_cm3": 5.15, "hydrostatic_bulk_modulus_GPa": 213, "bulk_modulus_bounds_GPa": [213, 221], "shear_modulus_bounds_GPa": [97.2, 120], "universal_anisotropy_index": 1.2, "bulk_over_shear_modulus": 2.0, "young_moduli_along_x_y_z_GPa": [164, 164, 388], "linear_compressibilities_along_x_y_z_per_TPa": [1.87, 1.87, 0.95], "longitudinal_sound_speed_km_per_s": 8.39, "transverse_sound_speed_km_per_s": 4.6, "mean_sound_speed_km_per_s": 5.13, "debye_temperature_K": 686, "minimum_lattice_thermal_conductivity_W_per_m_K": 2.0}, "structure": {"cell": {"a": 4.654, "c": 9.133}, "sites": [["Sc", "2a", 0, 0, 0], ["Ge", "2a", 0, 0, 0.3301], ["Nb", "2a", 0, 0, 0.6676], ["O", "4c", 0.1835, 0.1835, 0.4888], ["O", "4c", 0.1957, 0.1957, 0.1779], ["O", "4c", 0.2078, 0.2078, 0.8186]], "relaxed_in": "r²SCAN", "starting_structure": "a calculated one from the Alexandria database"}, "ground_state": {"method": "r²SCAN", "program": "dft", "energy_above_hull_meV_per_atom": 64, "magnetic_order": "none"}, "run_times": {"this_property": ["r²SCAN relaxation in a fixed cell for the elastic constants, 5 runs (18 atoms, 100 k-points): from 7 s (1 step) to 22 s (6 steps) on 16 vCPUs (AMD EPYC), summing to 86 s."]}}